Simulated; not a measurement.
{"formula": "Be2SnSiAs4", "space_group": "I-4", "property": "point defect", "of": {"defect": "Cr on Sn's site"}, "method": {"name": "HSE06 supercell at one k-point, with the atoms held where r²SCAN left them after a search in PBEsol, and corrected for its size", "program": "VASP 6.6.1, with our DFT code for the band gap and the permittivities, our DFT code for the step to the valence-band top, and pydefect 0.10.1 for the correction", "known_error": "Twelve levels of V to Ni in five semiconductors, none an oxide or halide, lay 0.2 eV too near the valence band on average and up to 0.75. Any check of this hybrid's levels against measurement, here or in the notes, used r²SCAN's step from the supercell's highest filled level to the valence-band top. None was repeated with the hybrid's own step, which is used here. That step is calculated in our DFT code, and is taken to be the same in VASP."}, "notes": ["Charges from +2 to −2 were calculated, in a supercell of 48 atoms whose images lie 10.2 Å apart. There, at one mean-value k-point, away from Γ, VASP relaxed 27 defect structures with PBEsol, and then, with r²SCAN, the best at each charge that the defect held. A relaxation stops, often at its first step in the second functional, once it is predicted to gain under 4 meV more in the first or 8 meV in the second, and that gain is counted. One that runs out of steps may have up to 50 meV left. The size correction (after Kumagai and Oba) uses a static permittivity of 12.0 to 12.1 by axis.", "Only the nearest neighbours are listed, so longer bonds may be left out.", "The remaining notes are on the crystal's structure and ground state.", "With spin–orbit coupling a gap in r²SCAN is usually too narrow, so it needn't be nearer the real one than the gap without."], "caution": "Some of these results are doubtful; see the notes after them.", "values": {"host_band_gap_eV": 1.31, "stable_charges": [0, -1, -2], "transition_levels": [{"charges": "0/-1", "above_valence_band_eV": 0.46, "below_conduction_band_eV": 0.85}, {"charges": "-1/-2", "above_valence_band_eV": 1.16, "below_conduction_band_eV": 0.16}]}, "structure": {"cell": {"a": 5.475, "c": 10.974}, "sites": [["Be", "2a", 0, 0, 0], ["Be", "2c", 0, 0.5, 0.25], ["Sn", "2b", 0, 0, 0.5], ["Si", "2d", 0, 0.5, 0.75], ["As", "8g", 0.2164, 0.23, 0.1322]], "relaxed_in": "r²SCAN", "starting_structure": "a calculated one from the Open Quantum Materials Database"}, "ground_state": {"method": "r²SCAN", "program": "our DFT code", "energy_above_hull_meV_per_atom": 14, "magnetic_order": "none"}, "notes_on_the_results": {"notes": ["VASP then ran HSE06 on four of the defect's structures and on the perfect cell, with the atoms held. Those are the states that were stable in r²SCAN or might become so, with any other spin that lay lowest in PBEsol but that neither of the two could hold, and the hybrid hasn't tested any other charge. The valence-band top is the perfect cell's highest level, moved by HSE06's own step from its k-point to the true top, and the gap of 1.3 eV is HSE06's by our DFT code. These values leave out spin–orbit coupling, which narrows the ground state's gap by 0.10 eV. The step from the perfect cell's highest filled level to the valence-band top is 0.60 eV, by two HSE06 runs in our DFT code on r²SCAN's structures: the perfect supercell at its one k-point, and the crystal's own cell on a k-mesh. Having only one k-point shifts that level, usually downwards through the exact exchange, and counting the step from it cancels that error.", "As the Fermi level rises through the gap, the defect's charge goes from 0 to −1, then −2. (0/−1) lies 0.46 eV above the valence-band top and 0.85 eV below the conduction-band bottom. (−1/−2) lies 1.16 eV above the valence-band top and 0.16 eV below the conduction-band bottom. No positive state was found to be stable in the gap.", "Counting from the valence-band top, the study from r²SCAN's energies, in the same gap, has (0/−1) at 0.69 eV.", "At a charge of 0, with two unpaired electrons and 78% of the atoms' spin on one Cr, it has 4 As at 2.44 Å, where Sn had 4 As at 2.59 Å. At a charge of −1, with three unpaired electrons and 85% of the atoms' spin on one Cr, it has 4 As at 2.47 Å, where Sn had 4 As at 2.59 Å. At a charge of −2, with four unpaired electrons and 92% of the atoms' spin on one Cr, it has 4 As at 2.47 to 2.52 Å, where Sn had 4 As at 2.59 Å.", "In HSE06 some of the charge is in a band at a charge of +2, so that state is left out.", "Where Cr has a partly filled d or f shell, its levels are less sure, since its structures and spins come from semilocal functionals, and a hybrid too can misplace such a shell. That near the conduction-band bottom, and at so high a charge, (−1/−2) may not lie in the gap at all, given the error of the correction for the cell's size.", "The remaining notes are on the crystal's structure and ground state.", "At its size, the gap in r²SCAN is typically 20 to 40% too narrow, by our tests, and can be under half the real one."]}, "run_times": {"this_property": ["Our DFT code, r²SCAN single point (8 atoms, 75 k-points): 7 s on 4 vCPUs (AMD EPYC).", "Our DFT code, HSE06 single point with band energies (8 atoms, 5×5×5 k-mesh, bands at 4 k-points): 92 s on 16 vCPUs (AMD EPYC).", "Our DFT code, r²SCAN single point with band energies (8 atoms, 128 k-points, bands at 4 k-points): 9 s on 4 vCPUs (AMD EPYC).", "Our DFT code, r²SCAN DFPT Γ-point phonons, permittivity and Born charges with their ground state (8 atoms, 128 k-points, 432-point k-mesh for the density and further k-points of its own for the field's response): 82 s on 16 vCPUs (AMD EPYC).", "pydefect, finite-size charge corrections, 27 runs: 2 to 3 s each on 4 vCPUs, summing to 57 s.", "Our DFT code, HSE06 single point of the perfect supercell for the step to the valence-band top (48 atoms, 1 k-point): 8 s on 16 vCPUs (Intel Xeon).", "Our DFT code, HSE06 single point with band edges for the step to the valence-band top (8 atoms, 125 k-points): 8 s on 16 vCPUs (Intel Xeon).", "Its runs, timed or not, include those on the perfect crystal, and the semilocal search for the defect's structures."]}}